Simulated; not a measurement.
{"formula": "PdSiSe", "space_group": "Pca2_1", "property": "spin–orbit splittings at the band edges", "method": {"name": "r²SCAN with spin–orbit coupling", "program": "dft", "known_error": "In our tests on 11 semiconductors with no atom heavier than tellurium, r²SCAN's split-off energies were typically 5% under the measured ones (in Carrier and Wei, arXiv:cond-mat/0403409), while its gaps are usually too narrow, and its spin splittings have had only one test against measurement (Sakano et al., arXiv:1205.3005)."}, "notes": ["The bands, and so the gap, were made self-consistent with spin–orbit coupling, with no atom moved.", "Coordinates of k are in the reciprocal axes of the conventional cell."], "caution": "The crystal's structure or ground state is in some doubt; see the notes after the results.", "values": {"r²SCAN_gap_without_the_coupling_eV": 0.24, "r²SCAN_gap_with_the_coupling_eV": 0.21, "valence_top_at": "near k = (0.44, 0.41, 0)", "conduction_bottom_at": "near k = (0.39, 0.5, 0.36)", "valence_spin_splitting_meV": 34, "conduction_spin_splitting_meV": 30}, "structure": {"cell": {"a": 5.959, "b": 6.101, "c": 5.897}, "sites": [["Pd", "4a", 0.0182, 0.2305, 0], ["Si", "4a", 0.109, 0.1248, 0.3851], ["Se", "4a", 0.1157, 0.6405, 0.1052]], "relaxed_in": "r²SCAN", "starting_structure": "a calculated one from the Alexandria database"}, "ground_state": {"method": "r²SCAN", "program": "dft", "energy_above_hull_meV_per_atom": 137, "magnetic_order": "none"}, "notes_on_the_results": {"notes": ["Without the coupling, neither edge is a threefold level that lies clear of the other bands, so no split-off energy is given.", "Spins at the valence edge: the band's two branches lie 34 meV apart. The edge lies 0.117 Å⁻¹ from the zone-boundary point k = (0.5, 0.5, 0), where time reversal makes them meet, and 66 meV higher than the band there. That is more than the splitting, so the edge has been moved by something else, and no linear coefficient describes it.", "Spins at the conduction edge: the band's two branches lie 30 meV apart. The edge lies 0.188 Å⁻¹ from the zone-boundary point k = (0.5, 0.5, 0.5), where time reversal makes them meet, and 783 meV lower than the band there. That is more than the splitting, so the edge has been moved by something else, and no linear coefficient describes it.", "The remaining notes are on the crystal's structure and ground state.", "In r²SCAN, a gap as narrow as this crystal's is often half the real one, or less."]}, "run_times": {"this_property": ["r²SCAN+SOC single point with band energies (12 atoms, 96 k-points, with a search for the band edges over many further k-points): 45 s on 16 vCPUs (AMD EPYC)."]}}